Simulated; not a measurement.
{"formula": "NdMgNi4H7", "space_group": "F-43m", "property": "magnetic ground state among collinear orders", "method": {"name": "r²SCAN", "program": "our DFT code", "known_error": "On metals of V to Ni other than oxides and halides in our tests, it told rightly whether a magnet has a net moment or is an antiferromagnet in 82 of 96, made strong magnets' net moments 14% too large on average, and gave moments to 13 of 22 that have no magnetic order. Its competing phases and elements may have used one too. Put on one zero, their energies agreed within 0.13 meV per atom in nine of ten, but about one magnetic run in fifty ended in another state."}, "notes": ["The moments are spins alone, and a site's is that within a sphere whose radius is about 0.4 of its atom's shortest bond.", "Nd is calculated as trivalent, with its 4f electrons held in the core, so their moment and levels are left out. Its PAW file is pslibrary's, regenerated with an added f projector that was set by agreement with VASP.", "Plain r²SCAN's moments in the antiferromagnetic metals that we tested were about right where the measured ones are large, but 1 to 2 μB too high where those are about 2 μB or less. Plain r²SCAN also gives moments, small or large, to many metals that have no magnetic order."], "caution": "Some of these results are doubtful; see the notes after them.", "structure": {"cell": {"a": 7.633}, "sites": [["Nd", "4a", 0, 0, 0], ["Mg", "4c", 0.25, 0.25, 0.25], ["Ni", "16e", 0.6227, 0.6227, 0.6227], ["H", "4b", 0.5, 0.5, 0.5], ["H", "24g", 0.5106, 0.25, 0.25]], "relaxed_in": "r²SCAN", "starting_structure": "a calculated one from the Materials Project"}, "values": {"magnetic_order_without_4f_moments": "antiferromagnetic", "kind_of_order_is_decided_in_this_method": false, "net_moment_without_4f_moments_μB_per_formula_unit": 0.0, "site_moments_without_4f_moments_μB": {"Ni": [0.34, -0.34, 0.25, -0.25]}, "list_of_orders": [{"order": "the ground state's order (spins opposed in half of the Ni–Ni pairs at 2.74 Å)", "energy_meV_per_magnetic_atom": -1.4}, {"order": "spins opposed in 2/3 of the Ni–Ni pairs at 2.74 Å", "energy_meV_per_magnetic_atom": -1.0}, {"order": "parallel spins", "energy_meV_per_magnetic_atom": 0}, {"order": "no moments", "energy_meV_per_magnetic_atom": 4.7}]}, "ground_state": {"method": "r²SCAN", "program": "our DFT code", "energy_above_hull_meV_per_atom": 100}, "notes_on_the_results": {"notes": ["By their coarse meshes of k-points, the list's energies can be several meV off.", "The magnetic order is undecided, since the lowest states are too close to rank with confidence. One of them has a net moment of 1.0 μB per formula unit, and the values are for another. Spins are parallel out to 2.65 Å, and opposed in half of the Ni–Ni pairs at 2.75 Å. The spins form (111) layers 2.2 Å apart, two up and two down. DFT often gives a metal weak moments, outside its 4f shells, that the real one lacks, so this one's may not be real. In the real crystal, ordered 4f spins can induce such weak moments, and set their order.", "This is the lowest state found from eight collinear starts. The list's distances and energies, per Ni, are from rougher runs with fewer k-points, on the structure relaxed from parallel spins. With the two compared states relaxed and with the full k-points, this state lies 1.0 meV per Ni below parallel spins.", "In its magnetic order, a distortion strains the crystal by up to 0.3% and shifts atoms by up to 0.03 Å, which is averaged out in the structure that is given."]}}